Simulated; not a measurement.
{"formula": "Cd(OH)2", "space_group": "Cm", "property": "large polarons", "method": {"name": "r²SCAN, by Fröhlich's model and Feynman's solution of it, from the band masses, the Born charges and the vibrations at Γ", "program": "dft", "known_error": "In our tests on six simple semiconductors and halides, the electrons' coupling lay within 20% of the value that follows from measurements in five (listed by Devreese, arXiv:cond-mat/0004497) and was half of it in CuCl (whose measured phonon we took from memory), and holes, edges of d or f bands and compounds of Pb, Bi or Po weren't tested."}, "notes": ["Masses are in electron masses, at the polar phonons' energy from each band edge, and α is the Fröhlich coupling. The model leaves out short-range forces, which can trap a carrier whatever its α.", "Here k is in the reciprocal vectors of the cell that is given.", "The remaining notes are on the crystal's structure and ground state.", "The gap of an oxide of Zn, Cd, In or tetravalent Sn in r²SCAN is often half the real one."], "caution": "The crystal's structure or ground state is in some doubt; see the notes after the results.", "values": {"electron_frohlich_coupling": 1.65, "electron_polaron_binding_meV": 92, "electron_polaron_mass_m_e": 0.46, "hole_frohlich_coupling": 5.04, "hole_polaron_binding_meV": 298, "hole_polaron_mass_m_e": null, "mean_longitudinal_polar_phonon_meV": 55}, "structure": {"cell": {"a": 6.721, "b": 10.226, "c": 3.428, "beta": 122.06}, "sites": [["Cd", "4b", 0, 0.1529, 0], ["O", "2a", 0.1119, 0, 0.6022], ["O", "2a", 0.688, 0, 0.6288], ["O", "4b", 0.3821, 0.2194, 0.3792], ["H", "2a", 0.2813, 0, 0.7776], ["H", "2a", 0.6747, 0, 0.3335], ["H", "4b", 0.4813, 0.141, 0.4766]], "relaxed_in": "r²SCAN", "starting_structure": "a calculated one from the Materials Project"}, "ground_state": {"method": "r²SCAN", "program": "dft", "energy_above_hull_meV_per_atom": 0, "magnetic_order": "none"}, "notes_on_the_results": {"notes": ["ε∞ is 3.22 and ε₀ is 7.48, and 1/ε∞ − 1/ε₀, as a mean over directions, is 0.176. The longitudinal polar modes that screen most lie between 36 and 91 meV.", "Electrons, at Γ: the conductivity mass is 0.34, and α uses ⟨√m⟩² = 0.33. Summed over the polar modes, α is 1.65, and with a mean phonon of 55 meV the length √(ħ/2mω) is 14.5 Å. The polaron is bound by 92.0 meV, and its mass is 0.46.", "Holes, at the zone-boundary point k = (0, 1, 0): the conductivity mass is 2.5, and α uses ⟨√m⟩² = 3.1, over 2 bands. Summed over the polar modes, α is 5.04, and with a mean phonon of 55 meV the length √(ħ/2mω) is 4.8 Å. The polaron is bound by 298 meV, and its mass is 12. With the band's anisotropy, the coupling adds to the polaron's mass, to first order, as α = 5.96 would in a round band. The bands' mixing, which is left out, would make the polaron heavier. By direction and band, the masses run from about 0.46 to 21 or more, so one mass stands for them only roughly. The polaron's mass counts as no value, since at so strong a coupling it rises steeply with any error in α, and the carrier may trap itself. Many carriers would lie further from the edge than the band was followed, so the conductivity mass and the polaron's mass are rough. Another valley at a point near k = (0.24, 0, −0.31), 0.06 eV further from the gap, is left out.", "Each band within 0.12 eV of an edge is calculated out to 0.4 Å⁻¹ from it, and interpolated smoothly between the calculated directions. The conductivity mass is from the carriers' mean squared speed in those bands, by Boltzmann's weights. Their kT is set to two fifths of the phonons' energy, so that a parabolic band's current would be carried at that energy.", "For the coupling and the range of masses, a band is taken as a parabola in each direction, which understates α and the polaron's mass where it flattens further out. Where it doesn't reach the phonons' energy, the parabola is fitted where it comes nearest to that, and is rough. In the coupling, a split-off band counts by its Boltzmann factor at 300 K, or is left out if it's over 0.04 eV away and flat in some direction. A polaron's mass is the conductivity mass times the factor that Feynman's whole solution gives for the ellipsoid that best fits its band.", "The remaining notes are on the crystal's structure and ground state.", "The crystal's relaxation moved far from the starting structure."]}, "run_times": {"this_property": ["r²SCAN DFPT Γ-point phonons, permittivity and Born charges with their ground state (10 atoms, 144 k-points, further k-points of its own for the field's response): 54 s on 16 vCPUs (Intel Xeon).", "r²SCAN single point with band energies, 5 runs (10 atoms, 96 k-points): from 11 s (bands at 22 k-points) to 24 s (bands at 105 k-points) on 4 vCPUs (Intel Xeon), summing to 84 s.", "r²SCAN single point with band energies, 3 runs (10 atoms, 96 k-points): from 8 s (bands at 7 k-points) to 17 s (bands at 1 k-point) on 4 vCPUs (Intel Xeon), summing to 37 s.", "Together these used 22 vCPU-minutes."]}}